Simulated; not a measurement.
{"formula": "Ta2Fe3Rh", "space_group": "P6_3/mmc", "property": "altermagnetism and spin splitting", "method": {"name": "r²SCAN", "program": "dft", "known_error": "Its classing of a given order agreed with a second analysis for all 137 antiferromagnets in our tests, so it is as sure as the calculated order and structure."}, "notes": ["In the calculated order, spins are parallel out to 4.24 Å, and opposed in all of the Fe–Fe pairs at 4.31 Å and in 2/5 at 4.90 Å. The real crystal's pattern can be another.", "The values leave out spin–orbit coupling.", "The remaining notes are on the crystal's structure and ground state.", "r²SCAN puts the magnetic metals Cr, Fe and Co too low in energy beside many of their compounds, so one that has been made can seem unstable, most of all where that element is among its competing phases.", "r²SCAN can give a metal moments that are too large, or that the real one lacks, and can choose the wrong order."], "structure": {"cell": {"a": 4.894, "c": 8.098}, "sites": [["Ta", "4f", "1/3", "2/3", 0.0589], ["Fe", "6h", 0.8265, 0.653, 0.25], ["Rh", "2a", 0, 0, 0]], "relaxed_in": "r²SCAN", "starting_structure": "a guess, made by putting other elements into a structure that a learned potential had relaxed, and scaling its cell"}, "values": {"is_altermagnet": false, "largest_spin_moment_within_a_sphere_μB": 2.61, "best_other_order_less_best_altermagnet_meV_per_magnetic_atom": -202}, "ground_state": {"method": "r²SCAN", "program": "dft", "energy_above_hull_meV_per_atom": 63, "magnetic_order": "antiferromagnetic"}, "notes_on_the_results": {"notes": ["It isn't an altermagnet, since an inversion takes one spin's atoms to the other's, which makes the two spins' bands the same at every k-point. Of the orders that were searched, the best altermagnet lies 202 meV per Fe higher. That compares the best order of each sort on the structure and k-points of the search's rougher runs, and so leaves out what each gains by relaxing."]}}